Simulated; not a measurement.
{"formula": "Ba3AlF9", "space_group": "Pnma", "property": "spin–orbit splittings at the band edges", "method": {"name": "r²SCAN with spin–orbit coupling", "program": "dft", "known_error": "In our tests on 11 semiconductors with no atom heavier than tellurium, r²SCAN's split-off energies were typically 5% under the measured ones (in Carrier and Wei, arXiv:cond-mat/0403409), while its gaps are usually too narrow, and its spin splittings have had only one test against measurement (Sakano et al., arXiv:1205.3005)."}, "notes": ["The bands, and so the gap, were made self-consistent with spin–orbit coupling, with no atom moved.", "The crystal has an inversion, which with time reversal keeps every level twofold, so no band's spins are split.", "The remaining notes are on the crystal's structure and ground state.", "The gap of a halide in r²SCAN is typically 25 to 35% too narrow, by our tests."], "values": {"r²SCAN_gap_without_the_coupling_eV": 7.67, "r²SCAN_gap_with_the_coupling_eV": 7.68, "valence_top_at": "Γ", "conduction_bottom_at": "Γ", "valence_spin_splitting_meV": 0, "valence_spin_splitting_coefficient_α_eV_Å": 0, "conduction_spin_splitting_meV": 0, "conduction_spin_splitting_coefficient_α_eV_Å": 0}, "structure": {"cell": {"a": 10.072, "b": 5.543, "c": 14.835}, "sites": [["Ba", "4c", 0.053, 0.25, 0.1015], ["Ba", "4c", 0.1699, 0.25, 0.5429], ["Ba", "4c", 0.2653, 0.25, 0.8202], ["Al", "4c", 0.4788, 0.25, 0.1682], ["F", "4c", 0.1381, 0.25, 0.275], ["F", "4c", 0.3281, 0.25, 0.1011], ["F", "4c", 0.3601, 0.25, 0.6523], ["F", "8d", 0.0458, 0.0179, 0.4071], ["F", "8d", 0.0812, 0.5192, 0.7413], ["F", "8d", 0.1491, 0.0032, 0.9567]], "relaxed_in": "r²SCAN", "starting_structure": "a measured one from the Crystallography Open Database"}, "ground_state": {"method": "r²SCAN", "program": "dft", "energy_above_hull_meV_per_atom": 8, "magnetic_order": "none"}, "notes_on_the_results": {"notes": ["Without the coupling, neither edge is a threefold level that lies clear of the other bands, so no split-off energy is given."]}, "run_times": {"this_property": ["r²SCAN+SOC single point with band energies (52 atoms, 12 k-points, with a search for the band edges over many further k-points): 63 s on 16 vCPUs (AMD EPYC)."]}}